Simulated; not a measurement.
{"formula": "MnF2", "space_group": "P4_2/mnm", "property": "the elastic constants, and the bulk, shear and Young's moduli", "method": {"name": "small strains, starting from the crystal as relaxed in optB86b-vdW", "program": "VASP 6.6.1", "run_in": "optB86b-vdW", "as_run": ["VASP strained the relaxed crystal, in optB86b-vdW."], "in_general": "The cell is strained slightly along each independent direction, its atoms are relaxed, and the elastic constants are read from the stresses, in the ground state's own method and magnetic order. The moduli are Hill's means for a dense polycrystal at 0 K. They say how a perfect crystal gives at first, and nothing of when it yields or breaks. Our DFT code, VASP or ABINIT gives the forces and stresses, and our own scripts fit the constants to them. Outside our DFT code they also relax the atoms, and they correct VASP's stress for its cutoff."}, "notes": ["VASP strained the relaxed crystal, in optB86b-vdW."], "caution": "Some of these results are doubtful; see the notes after them.", "structure": {"cell": {"a": 4.88, "c": 3.306}, "sites": [["Mn", "2a", 0, 0, 0], ["F", "4f", 0.3033, 0.3033, 0]], "relaxed_in": "optB86b-vdW", "starting_structure": "a measured one from the Crystallography Open Database"}, "values": {"bulk_modulus_in_GPa": 91, "shear_modulus_in_GPa": 27, "Young's_modulus_in_GPa": 73}, "notes_on_the_results": {"notes": ["Elastic constants in GPa (atoms relaxed under strains of about 1%, x along a and y in the plane of a and b): C₁₁ = 103, C₁₂ = 84.6, C₁₃ = 75.0, C₃₃ = 156, C₄₄ = 25.9, C₆₆ = 66.4.", "A polycrystal, by Hill's mean: bulk modulus 91.3 GPa, shear modulus 26.8 GPa, Young's modulus 73.2 GPa, Poisson's ratio 0.37. The crystal is so anisotropic that the mean is only a rough guide, since Reuss's and Voigt's bounds put the shear modulus between 21.5 and 32.1 GPa."]}, "run_times": {"this_calculation": ["The learned potential PET-OMat, finite-difference Hessian to precondition DFT's relaxation, 5 runs (6 atoms): 9 s each on 4 vCPUs (AMD EPYC), summing to 45 s.", "VASP, optB86b-vdW relaxation in a fixed cell for the elastic constants, 5 runs (6 atoms, 216 k-points, spin-polarised, 3 steps): 95 s to 4.2 min each on 16 vCPUs (AMD EPYC), summing to 15 min.", "Together these used 4.0 vCPU-hours."]}}